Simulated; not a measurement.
{"formula": "Ba6Pd3Ag", "space_group": "P2_1/m", "property": "Bader charges", "method": {"name": "r²SCAN, with Bader's analysis of the density", "program": "our DFT code", "known_error": "In our tests on over 100 crystals, our DFT code's and VASP's mean charges of an element differed by 0.01 e in the median, and by about 0.3 e at most, in perchlorates, where our DFT code's match a calculation with all the electrons."}, "notes": ["Sites are numbered by element in the order of the structure's list, and are given only where an element's atoms differ by 0.05 e or more.", "A Bader charge is not an oxidation state: in a salt it's usually smaller, and in an alloy it also counts how the atoms share the space.", "Our own script averages the atoms' charges, and gives any maximum of the density on a bond between two like atoms of a non-metal or metalloid to those atoms.", "Electrons between the atoms, as in an electride, count as an atom's unless the density has a maximum there."], "values": {"mean_charges_e": {"Ba": 1.04, "Pd": -1.65, "Ag": -1.32}, "charges_of_unlike_sites_e": {"Ba1": 0.99, "Ba2": 1.08, "Ba3": 1.06, "Ba4": 1.06, "Ba5": 1.03, "Ba6": 1.05, "Pd1": -1.62, "Pd2": -1.62, "Pd3": -1.7}, "mean_basin_volumes_Å3": {"Ba": 35.4, "Pd": 44.4, "Ag": 48.2}}, "structure": {"cell": {"a": 13.307, "b": 4.665, "c": 13.464, "beta": 109.44}, "sites": [["Ba", "2e", 0.0388, 0.25, 0.3945], ["Ba", "2e", 0.1076, 0.25, 0.9426], ["Ba", "2e", 0.3774, 0.25, 0.5391], ["Ba", "2e", 0.5734, 0.25, 0.9084], ["Ba", "2e", 0.7159, 0.25, 0.2438], ["Ba", "2e", 0.7777, 0.25, 0.7379], ["Pd", "2e", 0.0549, 0.25, 0.1649], ["Pd", "2e", 0.3425, 0.25, 0.9209], ["Pd", "2e", 0.8025, 0.25, 0.5023], ["Ag", "2e", 0.4456, 0.25, 0.3]], "relaxed_in": "r²SCAN", "starting_structure": "a calculated one from the Alexandria database"}, "ground_state": {"method": "r²SCAN", "program": "our DFT code", "energy_above_hull_meV_per_atom": 30, "magnetic_order": "none"}, "run_times": {"this_property": ["Our DFT code, r²SCAN single point with Bader charges (20 atoms, 120 k-points): 37 s on 16 vCPUs (Intel Xeon)."]}}